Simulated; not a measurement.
{"material": "VPt on c-BN(001)", "family": "contacts to nitride semiconductors", "design": {"semiconductor": "c-BN", "face": "(001)", "contact": "VPt"}, "name": "VPt on c-BN(001)", "semiconductor": "c-BN", "semiconductor_face": "(001)", "contact": "VPt", "contact_structure": "relaxed from COD 1538690", "contact_space_group": "P4/mmm", "spin": "none, so any magnetic order is left out", "terminating_element": null, "segregated_element": null, "method": "Periodic cells of alternating semiconductor and contact, each with two interfaces and its own orientation of the contact, which takes the strain. The learned potential PET-MAD chose each cell's endings and arrangement. Our DFT code then relaxed all but the semiconductor's middle in r²SCAN (PAW, 480 eV). A barrier joins r²SCAN's Fermi level to the bulk's HSE06 band edges through the electrostatic potential in that middle, with spin–orbit coupling in the valence edge. It and the interface energy are means of the cell's two interfaces. The interface energy is against the bulk semiconductor and the strained contact, whose strain energy is the learned potential's, at the chemical potentials given, which are in the middle of any range that is left free, and against the pure element for any added atoms. That with no reservoir has each cell at the potentials that favour it least, of those that the two crystals allow. A relaxation has settled once its forces are under 0.12 eV/Å and the next step promises under 0.03 eV, or once they are under 0.35 eV/Å and two steps have gained under 0.03 eV.", "check_against_measurements": {"summary": "This method failed its comparison with measurements on such contacts. Against published electron barriers of 13 contacts on GaN and AlN, it was 1.16 eV off (root mean square), though studies of n-type and p-type layers differ by more than that among themselves. Within one study, the difference between two contacts was 1.00 eV off, which is worse than the 0.42 eV of predicting none. AlGaN₂, BN, most compounds and interface energies are unchecked. That comparison came before the search was made to favour stoichiometric faces, and a rerun of most of its cases was still worse than predicting none. The calculated gaps of GaN and AlN are 3.15 and 5.61 eV, against a measured 3.43 (Liu et al., MRS Proceedings) and 6.02 (Physical Review B 82, 075208, 2010). So these values are this method's, and aren't known to be a real contact's.", "properties": {}}, "notes": ["every interface is clean and at 0 K; the search lets the outer 3 to 4 Å of each crystal mix, which for a reactive metal can take up most or all of the contact, as that may be only 11 Å thick", "the search is short and can miss the lowest arrangement, and the barriers have no image lowering or band bending", "the k-mesh is shifted to leave out the zone's centre, so states at a band's very edge aren't sampled; a negative barrier means that the Fermi level lies in the band, and its size is rough", "VASP supplied the band edges' small steps from the k-mesh to the true extrema, and the spin–orbit shift", "in choosing the cells, any more or less N than a stoichiometric face has was priced at whichever end of the semiconductor's range of chemical potentials favours it least"], "electron_barrier_eV": 3.27, "hole_barrier_eV": 2.51, "hse06_band_gap_eV": 5.78, "interface_energy_J_per_m2": 3.17, "interface_energy_with_no_reservoir_J_per_m2": 4.41, "values_are": "means over the cells", "cells_without_a_result": 0, "barrier_standard_error_eV": 0.33, "barrier_standard_error_is": "from the difference between a cell's two interfaces", "chemical_potentials_against_the_elements_eV": {"B": -1.32, "N": -1.32, "V": -0.62, "Pt": -0.62}, "cells": [{"contact_face": "(100)", "contact_strains_percent": [-1.4, -4.8], "area_angstrom2": 39.2, "formula": "B50N52Pt21V24", "electron_barrier_eV": 3.22, "hole_barrier_eV": 2.56, "interface_energy_J_per_m2": 3.23, "rough_electron_barriers_at_the_semiconductors_upper_and_lower_faces_from_the_field_in_its_middle_eV": [2.57, 3.88], "k_mesh": [6, 4, 1], "largest_force_eV_per_angstrom": 0.297, "relaxation_settled": true, "thickest_mixed_layer_angstrom": 0.0, "contact_atoms": 45, "contact_atoms_over_3.6_angstrom_from_the_semiconductors": 29, "structure_from_the_learned_potential": {"lattice_angstrom": [[5.11, 0.0, 0.0], [0.0, 7.665, 0.0], [1.409, -1.279, 31.438]], "species": ["V", "V", "V", "V", "Pt", "Pt", "Pt", "Pt", "V", "V", "V", "V", "B", "B", "N", "N", "N", "N", "N", "N", "B", "B", "B", "B", "B", "B", "N", "N", "N", "N", "N", "N", "B", "B", "B", "B", "B", "B", "N", "N", "N", "N", "N", "N", "B", "B", "B", "B", "B", "B", "N", "N", "N", "N", "N", "N", "B", "B", "B", "B", "B", "B", "N", "N", "N", "N", "N", "N", "B", "B", "B", "B", "B", "B", "N", "N", "N", "N", "N", "N", "B", "B", "B", "B", "B", "B", "N", "N", "N", "N", "N", "N", "B", "B", "B", "B", "B", "B", "N", "N", "N", "N", "N", "N", "B", "B", "B", "B", "B", "B", "N", "N", "N", "N", "Pt", "V", "V", "V", "V", "Pt", "Pt", "Pt", "Pt", "V", "V", "V", "V", "Pt", "Pt", "Pt", "Pt", "V", "V", "V", "V", "Pt", "Pt", "Pt", "Pt", "V", "V", "V", "V", "Pt", "Pt", "Pt", "Pt"], "cartesian_positions_angstrom": [[5.109, 6.956, -10.664], [2.556, 3.262, -10.666], [2.554, 6.956, -10.663], [5.11, 3.261, -10.667], [1.275, 1.277, -9.525], [3.83, 1.277, -9.526], [1.277, 5.106, -8.907], [3.832, 5.106, -8.908], [5.108, 7.511, -7.807], [2.553, 2.707, -7.805], [2.553, 7.511, -7.807], [5.108, 2.707, -7.806], [-0.0, 5.109, -7.151], [2.555, 5.109, -7.151], [0.002, 1.278, -6.392], [2.557, 1.278, -6.392], [2.556, 6.318, -6.26], [0.001, 6.318, -6.26], [2.556, 3.902, -6.259], [0.001, 3.902, -6.259], [3.834, 1.279, -5.502], [1.279, 1.278, -5.502], [3.834, 6.375, -5.378], [1.279, 6.375, -5.379], [3.834, 3.846, -5.377], [1.279, 3.846, -5.377], [3.832, 0.007, -4.53], [3.832, 2.547, -4.529], [1.278, 0.007, -4.53], [1.277, 2.547, -4.53], [3.832, 5.11, -4.466], [1.277, 5.11, -4.467], [2.556, 0.008, -3.623], [2.555, 2.547, -3.623], [2.555, 5.11, -3.584], [5.111, 0.008, -3.623], [5.11, 2.547, -3.623], [5.111, 5.11, -3.584], [2.555, 1.278, -2.71], [2.555, 3.832, -2.71], [2.555, 6.387, -2.71], [5.11, 1.278, -2.71], [5.11, 3.832, -2.71], [5.11, 6.387, -2.71], [3.832, 6.387, -1.807], [3.832, 1.278, -1.807], [3.832, 3.832, -1.807], [1.278, 6.387, -1.807], [1.278, 1.278, -1.807], [1.278, 3.832, -1.807], [3.832, 7.665, -0.903], [3.832, 2.555, -0.903], [3.832, 5.11, -0.903], [1.278, 7.665, -0.903], [1.278, 2.555, -0.903], [1.278, 5.11, -0.903], [0.0, 5.11, 0.0], [0.0, 0.0, 0.0], [0.0, 2.555, 0.0], [2.555, 5.11, 0.0], [2.555, 0.0, 0.0], [2.555, 2.555, 0.0], [0.0, 6.387, 0.903], [0.0, 1.278, 0.903], [0.0, 3.832, 0.903], [2.555, 6.387, 0.903], [2.555, 1.278, 0.903], [2.555, 3.832, 0.903], [1.278, 3.832, 1.807], [1.278, 6.387, 1.807], [1.278, 1.278, 1.807], [3.832, 3.832, 1.807], [3.832, 6.387, 1.807], [3.832, 1.278, 1.807], [1.278, 5.11, 2.71], [1.278, 7.665, 2.71], [1.278, 2.555, 2.71], [3.832, 5.11, 2.71], [3.832, 7.665, 2.71], [3.832, 2.555, 2.71], [2.555, 2.554, 3.6], [2.555, 5.112, 3.601], [2.554, 0.001, 3.596], [0.001, 2.557, 3.604], [0.001, 5.108, 3.605], [0.002, 0.001, 3.597], [2.553, 1.273, 4.508], [2.555, 3.832, 4.507], [2.554, 6.393, 4.507], [5.112, 6.388, 4.514], [5.11, 1.276, 4.516], [5.112, 3.832, 4.521], [1.277, 6.417, 5.393], [1.276, 1.25, 5.394], [3.834, 1.246, 5.39], [3.827, 3.832, 5.397], [3.835, 6.42, 5.39], [1.287, 3.832, 5.404], [1.282, 0.0, 6.318], [3.822, 2.558, 6.309], [3.822, 5.107, 6.309], [3.832, 7.665, 6.327], [1.29, 5.087, 6.335], [1.29, 2.577, 6.335], [2.561, 2.312, 7.082], [2.561, 5.354, 7.082], [5.101, 2.481, 7.23], [5.101, 5.184, 7.23], [2.548, 7.664, 7.262], [0.013, 7.666, 7.272], [0.011, 1.266, 8.117], [2.549, 1.308, 8.116], [0.011, 6.4, 8.117], [2.549, 6.352, 8.119], [4.741, 3.832, 8.827], [3.837, 1.587, 9.587], [3.841, 6.077, 9.592], [1.249, 1.76, 9.633], [1.242, 5.909, 9.635], [2.765, 3.824, 10.832], [0.079, 7.669, 11.145], [2.621, 7.663, 11.179], [0.214, 3.838, 11.304], [1.423, 1.944, 12.53], [1.424, 5.722, 12.533], [3.954, 1.94, 12.54], [3.954, 5.725, 12.542], [2.697, 3.833, 13.87], [2.686, 7.667, 13.902], [0.142, 3.832, 13.96], [0.131, 7.666, 13.881], [1.416, 1.914, 15.273], [1.416, 5.749, 15.274], [3.969, 1.916, 15.271], [3.969, 5.748, 15.27], [2.691, 3.832, 16.656], [2.692, 7.665, 16.616], [0.137, 3.832, 16.671], [0.137, 7.665, 16.609], [1.413, 1.922, 18.012], [1.413, 5.74, 18.011], [3.968, 1.922, 18.011], [3.968, 5.74, 18.009], [2.688, 3.832, 19.458], [2.689, 7.663, 19.301], [0.133, 3.833, 19.457], [0.134, 7.663, 19.299]]}, "structure_relaxed_in_r2scan": {"lattice_angstrom": [[5.11, 0.0, 0.0], [0.0, 7.665, 0.0], [1.372, -1.276, 31.481]], "species": ["V", "V", "V", "V", "Pt", "Pt", "Pt", "Pt", "V", "V", "V", "V", "B", "B", "N", "N", "N", "N", "N", "N", "B", "B", "B", "B", "B", "B", "N", "N", "N", "N", "N", "N", "B", "B", "B", "B", "B", "B", "N", "N", "N", "N", "N", "N", "B", "B", "B", "B", "B", "B", "N", "N", "N", "N", "N", "N", "B", "B", "B", "B", "B", "B", "N", "N", "N", "N", "N", "N", "B", "B", "B", "B", "B", "B", "N", "N", "N", "N", "N", "N", "B", "B", "B", "B", "B", "B", "N", "N", "N", "N", "N", "N", "B", "B", "B", "B", "B", "B", "N", "N", "N", "N", "N", "N", "B", "B", "B", "B", "B", "B", "N", "N", "N", "N", "Pt", "V", "V", "V", "V", "Pt", "Pt", "Pt", "Pt", "V", "V", "V", "V", "Pt", "Pt", "Pt", "Pt", "V", "V", "V", "V", "Pt", "Pt", "Pt", "Pt", "V", "V", "V", "V", "Pt", "Pt", "Pt", "Pt"], "cartesian_positions_angstrom": [[5.108, 6.958, -10.642], [2.556, 3.263, -10.644], [2.556, 6.959, -10.641], [5.108, 3.264, -10.645], [1.276, 1.279, -9.528], [3.831, 1.279, -9.529], [1.276, 5.11, -8.927], [3.831, 5.11, -8.927], [5.108, 7.507, -7.802], [2.554, 2.714, -7.801], [2.554, 7.507, -7.802], [5.108, 2.714, -7.801], [-0.003, 5.111, -7.136], [2.555, 5.111, -7.135], [-0.002, 1.278, -6.402], [2.553, 1.278, -6.401], [2.554, 6.324, -6.262], [-0.003, 6.324, -6.263], [2.552, 3.898, -6.262], [-0.0, 3.898, -6.263], [3.831, 1.28, -5.503], [1.275, 1.277, -5.504], [3.831, 6.376, -5.378], [1.275, 6.378, -5.382], [3.831, 3.848, -5.381], [1.276, 3.841, -5.379], [3.833, 0.006, -4.533], [3.83, 2.556, -4.534], [1.281, 0.004, -4.533], [1.277, 2.548, -4.532], [3.83, 5.11, -4.462], [1.276, 5.112, -4.472], [2.556, 0.009, -3.626], [2.554, 2.545, -3.626], [2.55, 5.11, -3.589], [5.112, 0.009, -3.629], [5.108, 2.545, -3.628], [5.112, 5.11, -3.59], [2.555, 1.278, -2.71], [2.555, 3.832, -2.71], [2.555, 6.387, -2.71], [5.11, 1.278, -2.71], [5.11, 3.832, -2.71], [5.11, 6.387, -2.71], [3.832, 6.387, -1.807], [3.832, 1.278, -1.807], [3.832, 3.832, -1.807], [1.278, 6.387, -1.807], [1.278, 1.278, -1.807], [1.278, 3.832, -1.807], [3.832, 7.665, -0.903], [3.832, 2.555, -0.903], [3.832, 5.11, -0.903], [1.278, 7.665, -0.903], [1.278, 2.555, -0.903], [1.278, 5.11, -0.903], [0.0, 5.11, 0.0], [0.0, 0.0, 0.0], [0.0, 2.555, 0.0], [2.555, 5.11, 0.0], [2.555, 0.0, 0.0], [2.555, 2.555, 0.0], [0.0, 6.387, 0.903], [0.0, 1.278, 0.903], [0.0, 3.832, 0.903], [2.555, 6.387, 0.903], [2.555, 1.278, 0.903], [2.555, 3.832, 0.903], [1.278, 3.832, 1.807], [1.278, 6.387, 1.807], [1.278, 1.278, 1.807], [3.832, 3.832, 1.807], [3.832, 6.387, 1.807], [3.832, 1.278, 1.807], [1.278, 5.11, 2.71], [1.278, 7.665, 2.71], [1.278, 2.555, 2.71], [3.832, 5.11, 2.71], [3.832, 7.665, 2.71], [3.832, 2.555, 2.71], [2.558, 2.553, 3.606], [2.557, 5.103, 3.607], [2.558, -0.002, 3.597], [0.001, 2.558, 3.608], [0.002, 5.104, 3.611], [0.001, -0.001, 3.598], [2.556, 1.269, 4.509], [2.559, 3.827, 4.522], [2.555, 6.391, 4.509], [5.117, 6.388, 4.515], [5.112, 1.276, 4.514], [5.114, 3.829, 4.534], [1.279, 6.409, 5.414], [1.276, 1.252, 5.408], [3.84, 1.253, 5.402], [3.829, 3.83, 5.425], [3.842, 6.412, 5.403], [1.292, 3.829, 5.428], [1.289, 0.001, 6.328], [3.83, 2.561, 6.332], [3.829, 5.1, 6.33], [3.838, 7.666, 6.315], [1.293, 5.096, 6.335], [1.292, 2.56, 6.335], [2.564, 2.294, 7.07], [2.563, 5.369, 7.07], [5.118, 2.49, 7.272], [5.118, 5.171, 7.271], [2.573, 7.662, 7.262], [0.006, 7.662, 7.279], [0.02, 1.248, 8.101], [2.58, 1.306, 8.108], [0.019, 6.412, 8.102], [2.58, 6.354, 8.111], [5.166, 3.83, 8.882], [3.877, 1.643, 9.586], [3.878, 6.017, 9.589], [1.293, 1.631, 9.59], [1.292, 6.028, 9.592], [2.567, 3.819, 10.442], [0.045, 7.668, 11.207], [2.599, 7.662, 11.182], [0.019, 3.843, 11.394], [1.381, 2.012, 12.531], [1.38, 5.662, 12.539], [3.849, 1.993, 12.542], [3.851, 5.682, 12.55], [2.631, 3.836, 14.013], [2.626, 7.672, 13.92], [0.075, 3.834, 14.05], [0.074, 7.668, 13.909], [1.359, 1.91, 15.321], [1.359, 5.762, 15.319], [3.911, 1.904, 15.319], [3.911, 5.769, 15.318], [2.643, 3.835, 16.753], [2.64, 7.668, 16.658], [0.088, 3.835, 16.736], [0.086, 7.669, 16.654], [1.371, 1.924, 18.054], [1.371, 5.747, 18.052], [3.922, 1.922, 18.053], [3.922, 5.749, 18.05], [2.65, 3.837, 19.511], [2.648, 7.667, 19.346], [0.094, 3.837, 19.505], [0.093, 7.667, 19.347]]}}, {"contact_face": "(001)", "contact_strains_percent": [-4.8, -4.8], "area_angstrom2": 26.1, "formula": "B36N38Pt12V16", "electron_barrier_eV": 3.32, "hole_barrier_eV": 2.46, "interface_energy_J_per_m2": 3.1, "k_mesh": [6, 6, 1], "largest_force_eV_per_angstrom": 0.335, "relaxation_settled": true, "thickest_mixed_layer_angstrom": 0.0, "contact_atoms": 28, "contact_atoms_over_3.6_angstrom_from_the_semiconductors": 18, "structure_from_the_learned_potential": {"lattice_angstrom": [[5.11, 0.0, 0.0], [0.0, 5.11, 0.0], [-1.3, -2.037, 31.153]], "species": ["Pt", "Pt", "Pt", "Pt", "V", "V", "V", "V", "N", "N", "B", "B", "B", "B", "N", "N", "N", "N", "B", "B", "B", "B", "N", "N", "N", "N", "B", "B", "B", "B", "N", "N", "N", "N", "B", "B", "B", "B", "N", "N", "N", "N", "B", "B", "B", "B", "N", "N", "N", "N", "B", "B", "B", "B", "N", "N", "N", "N", "B", "B", "B", "B", "N", "N", "N", "N", "B", "B", "B", "B", "N", "N", "N", "N", "B", "B", "B", "B", "N", "N", "N", "N", "V", "V", "V", "V", "Pt", "Pt", "Pt", "Pt", "V", "V", "V", "V", "Pt", "Pt", "Pt", "Pt", "V", "V", "V", "V"], "cartesian_positions_angstrom": [[3.862, 4.611, -11.501], [1.307, 4.608, -11.496], [3.857, 2.045, -11.396], [1.302, 2.043, -11.398], [2.56, 3.34, -9.456], [0.007, 3.34, -9.456], [3.823, 0.661, -9.161], [1.274, 0.623, -9.11], [1.278, 2.443, -8.096], [3.833, 2.439, -8.088], [2.28, 0.018, -7.212], [0.268, 0.017, -7.211], [0.005, 2.535, -7.202], [2.55, 2.535, -7.202], [0.012, 3.844, -6.337], [2.541, 3.844, -6.338], [0.007, 1.265, -6.291], [2.546, 1.265, -6.292], [3.832, 3.855, -5.433], [3.832, 1.256, -5.409], [1.278, 3.83, -5.398], [1.278, 1.278, -5.378], [3.832, 2.559, -4.53], [3.832, 5.106, -4.51], [1.276, 2.558, -4.505], [1.278, 5.106, -4.501], [2.559, 2.558, -3.611], [2.557, -0.003, -3.602], [5.106, 2.558, -3.61], [5.109, -0.003, -3.602], [2.555, 3.832, -2.71], [2.555, 1.278, -2.71], [5.11, 3.832, -2.71], [5.11, 1.278, -2.71], [3.832, 1.278, -1.807], [3.832, 3.832, -1.807], [1.278, 1.278, -1.807], [1.278, 3.832, -1.807], [3.832, 2.555, -0.903], [3.832, 5.11, -0.903], [1.278, 2.555, -0.903], [1.278, 5.11, -0.903], [0.0, 0.0, 0.0], [0.0, 2.555, 0.0], [2.555, 0.0, 0.0], [2.555, 2.555, 0.0], [0.0, 1.278, 0.903], [0.0, 3.832, 0.903], [2.555, 1.278, 0.903], [2.555, 3.832, 0.903], [1.278, 3.832, 1.807], [1.278, 1.278, 1.807], [3.832, 3.832, 1.807], [3.832, 1.278, 1.807], [1.278, 5.11, 2.71], [1.278, 2.555, 2.71], [3.832, 5.11, 2.71], [3.832, 2.555, 2.71], [2.559, 2.555, 3.606], [2.559, 0.0, 3.606], [-0.002, 2.555, 3.605], [-0.002, 0.0, 3.606], [5.105, 1.277, 4.511], [5.105, 3.832, 4.511], [2.56, 3.832, 4.511], [2.56, 1.277, 4.511], [1.278, 1.278, 5.391], [1.278, 3.832, 5.391], [3.834, 1.277, 5.415], [3.834, 3.833, 5.416], [1.278, 5.11, 6.286], [1.278, 2.555, 6.287], [3.834, 5.11, 6.334], [3.834, 2.555, 6.333], [2.538, -0.001, 7.215], [2.538, 2.554, 7.215], [0.02, 2.554, 7.216], [0.021, 5.109, 7.216], [2.534, 3.831, 8.133], [2.534, 1.276, 8.133], [0.025, 1.277, 8.135], [0.025, 3.832, 8.135], [1.28, 5.109, 9.266], [1.28, 2.554, 9.266], [3.832, 1.279, 9.607], [3.832, 3.834, 9.607], [0.017, 2.561, 11.626], [0.017, 0.006, 11.625], [2.558, 2.561, 11.629], [2.558, 0.006, 11.628], [1.282, 3.838, 13.636], [1.282, 1.282, 13.634], [3.838, 3.84, 13.618], [3.838, 1.284, 13.616], [2.563, 0.005, 15.652], [2.563, 2.559, 15.657], [0.007, 0.005, 15.652], [0.007, 2.559, 15.658], [1.279, 3.842, 17.669], [1.284, 1.275, 17.683], [3.834, 3.842, 17.671], [3.84, 1.275, 17.685]]}, "structure_relaxed_in_r2scan": {"lattice_angstrom": [[5.11, 0.0, 0.0], [0.0, 5.11, 0.0], [-1.314, -2.066, 31.157]], "species": ["Pt", "Pt", "Pt", "Pt", "V", "V", "V", "V", "N", "N", "B", "B", "B", "B", "N", "N", "N", "N", "B", "B", "B", "B", "N", "N", "N", "N", "B", "B", "B", "B", "N", "N", "N", "N", "B", "B", "B", "B", "N", "N", "N", "N", "B", "B", "B", "B", "N", "N", "N", "N", "B", "B", "B", "B", "N", "N", "N", "N", "B", "B", "B", "B", "N", "N", "N", "N", "B", "B", "B", "B", "N", "N", "N", "N", "B", "B", "B", "B", "N", "N", "N", "N", "V", "V", "V", "V", "Pt", "Pt", "Pt", "Pt", "V", "V", "V", "V", "Pt", "Pt", "Pt", "Pt", "V", "V", "V", "V"], "cartesian_positions_angstrom": [[3.872, 4.63, -11.501], [1.317, 4.636, -11.473], [3.866, 2.07, -11.467], [1.312, 2.07, -11.44], [2.565, 3.34, -9.431], [0.021, 3.343, -9.434], [3.823, 0.74, -9.209], [1.279, 0.644, -9.094], [1.286, 2.463, -8.095], [3.842, 2.456, -8.093], [2.342, 0.028, -7.213], [0.225, 0.025, -7.215], [0.015, 2.537, -7.198], [2.556, 2.539, -7.197], [0.01, 3.852, -6.342], [2.553, 3.852, -6.335], [0.005, 1.273, -6.298], [2.558, 1.278, -6.292], [3.839, 3.859, -5.436], [3.838, 1.262, -5.41], [1.278, 3.84, -5.416], [1.279, 1.284, -5.39], [3.826, 2.566, -4.526], [3.83, 5.108, -4.505], [1.278, 2.569, -4.512], [1.277, 5.111, -4.504], [2.554, 2.558, -3.612], [2.553, -0.003, -3.607], [5.106, 2.558, -3.617], [5.11, -0.003, -3.609], [2.555, 3.832, -2.71], [2.555, 1.278, -2.71], [5.11, 3.832, -2.71], [5.11, 1.278, -2.71], [3.832, 1.278, -1.807], [3.832, 3.832, -1.807], [1.278, 1.278, -1.807], [1.278, 3.832, -1.807], [3.832, 2.555, -0.903], [3.832, 5.11, -0.903], [1.278, 2.555, -0.903], [1.278, 5.11, -0.903], [0.0, 0.0, 0.0], [0.0, 2.555, 0.0], [2.555, 0.0, 0.0], [2.555, 2.555, 0.0], [0.0, 1.278, 0.903], [0.0, 3.832, 0.903], [2.555, 1.278, 0.903], [2.555, 3.832, 0.903], [1.278, 3.832, 1.807], [1.278, 1.278, 1.807], [3.832, 3.832, 1.807], [3.832, 1.278, 1.807], [1.278, 5.11, 2.71], [1.278, 2.555, 2.71], [3.832, 5.11, 2.71], [3.832, 2.555, 2.71], [2.557, 2.551, 3.611], [2.557, -0.002, 3.612], [-0.002, 2.55, 3.611], [-0.002, -0.003, 3.612], [5.109, 1.274, 4.514], [5.108, 3.828, 4.512], [2.557, 3.829, 4.511], [2.559, 1.275, 4.514], [1.279, 1.278, 5.407], [1.278, 3.834, 5.406], [3.834, 1.278, 5.425], [3.833, 3.834, 5.422], [1.278, 5.111, 6.3], [1.277, 2.556, 6.298], [3.833, 5.11, 6.333], [3.833, 2.557, 6.332], [2.546, 0.001, 7.23], [2.546, 2.556, 7.229], [0.009, 2.556, 7.229], [0.009, 5.111, 7.23], [2.541, 3.834, 8.146], [2.541, 1.279, 8.146], [0.015, 1.279, 8.146], [0.014, 3.834, 8.146], [1.278, 5.111, 9.265], [1.278, 2.557, 9.263], [3.833, 1.276, 9.616], [3.832, 3.835, 9.615], [0.013, 2.554, 11.633], [0.012, -0.002, 11.635], [2.545, 2.554, 11.631], [2.544, -0.002, 11.637], [1.279, 3.831, 13.647], [1.277, 1.274, 13.65], [3.834, 3.83, 13.622], [3.832, 1.275, 13.624], [2.557, -0.003, 15.658], [2.556, 2.551, 15.661], [-0.001, -0.004, 15.654], [-0.001, 2.55, 15.66], [1.274, 3.835, 17.667], [1.275, 1.27, 17.686], [3.831, 3.835, 17.67], [3.841, 1.271, 17.69]]}}], "notes_on_the_results": {"notes": ["the search could add or remove atoms at the chemical potentials given, as if from a reservoir, and the interface energy includes what that gained; had the two crystals been their only source, with pure elements left over, the same cells would give 4.41 J/m², or less if those elements reacted in turn"]}, "run_times": ["structure search with the learned potential PET-MAD, 5 runs (100 to 147 atoms): 694 to 1,053 s each on 16 vCPUs (AMD EPYC).", "r²SCAN relaxation in our DFT code, 2 runs (102 to 147 atoms): 200 to 267 s each on 16 vCPUs (AMD EPYC).", "r²SCAN single point in our DFT code (147 atoms): 1,090 s on 16 vCPUs (Intel Xeon).", "r²SCAN single point in our DFT code (102 atoms): 141 s on 16 vCPUs (Intel Xeon)."]}